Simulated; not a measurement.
{"formula": "ScCo2Si2", "space_group": "I4/mmm", "property": "electron–phonon coupling and superconductivity", "method": {"name": "Harmonic phonons and their coupling to the electrons by linear response in r²SCAN, without spin–orbit coupling, and then the isotropic Eliashberg equations, with an assumed μ* of 0.13, the conventional value (arXiv:cond-mat/9604124), which we take at the phonons' root mean square energy", "program": "dft", "known_error": "In our tests on 39 superconductors it gave 0.3 to 5.5 times the measured transition temperature, and typically 1.3 times, on 20 its λ was typically 1.5 times the value inferred from experiment, and a few metals that hardly superconduct, or don't, got transitions of up to 12 K."}, "notes": ["The mesh of phonons stands for a supercell 11 Å wide. The electrons' smearing of 0.4 eV, with which the phonons were calculated, can hide a weak charge-density wave. For the sums over the Fermi surface, the phonons and their coupling were interpolated onto a much denser mesh.", "A transition temperature of zero means that none was found down to 0.1 K."], "caution": "Some of these results are doubtful; see the notes after them.", "structure": {"cell": {"a": 3.747, "c": 9.54}, "sites": [["Sc", "2a", 0, 0, 0], ["Co", "4d", 0, 0.5, 0.25], ["Si", "4e", 0, 0, 0.3752]], "relaxed_in": "r²SCAN", "starting_structure": "a calculated one from the Materials Project"}, "values": {"electron_phonon_coupling_lambda": 0.2, "lambda_by_the_element_that_moves": {"Sc": 0.06, "Co": 0.08, "Si": 0.06}, "three_lowest_branches_share_of_lambda_percent": 33, "most_strongly_coupled_share_of_the_zone_that_gives_half_of_lambda_percent": 42, "superconducting_temperature_K": 0.0, "superconducting_temperature_at_other_mu_star_K": {"0.10": 0, "0.16": 0}, "superconducting_temperature_anisotropic_K": 0.0, "sommerfeld_coefficient_with_phonon_enhancement_mJ_per_K2_per_mol_of_formula_units": 5.6, "states_of_both_spins_at_fermi_level_per_eV_per_atom": 0.4, "plasma_energy_eV": 4.1, "root_mean_square_fermi_speed_1e6_m_per_s": 0.47, "coupling_weighted_logarithmic_mean_phonon_energy_meV": 27, "coupling_weighted_root_mean_square_phonon_energy_meV": 32, "lambda_times_mean_square_phonon_energy_meV2": 210, "phonon_energy_below_which_half_of_lambda_lies_meV": 25, "highest_phonon_energy_meV": 66}, "ground_state": {"method": "r²SCAN", "program": "dft", "energy_above_hull_meV_per_atom": 0, "magnetic_order": "none"}, "notes_on_the_results": {"notes": ["With an eighth of the points on the mesh for the Fermi surface, λ comes out 1% higher. The full mesh's density of states is within 3% of the converged one. The phonons' own mesh wasn't refined. The phonons were calculated directly at none of the wavevectors that would double the primitive cell, so an instability there could be missed."]}, "run_times": {"this_property": ["r²SCAN single point, 2 runs (5 atoms): 5 s (147 k-points) and 9 s (1,600 k-points) on 4 vCPUs (AMD EPYC).", "r²SCAN relaxation (5 atoms, 576 k-points, 4 steps): 10 s on 4 vCPUs (AMD EPYC).", "r²SCAN DFPT electron–phonon coupling with its ground state, Boltzmann resistivity and Eliashberg equations (5 atoms, 9×9×9 k-mesh, 3×3×3 q-mesh, 22×22×22 fine k- and q-mesh): 25 min on 60 vCPUs (Intel Xeon).", "Together these used 25 vCPU-hours."]}}